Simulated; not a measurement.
{"series": "Ions by the loss of Cp from MCp(chd), in the gas", "what_changes": "the central atom, M", "about": "These values are gathered from the members' own records, and the series may have further members that aren't given here. A pair of members is compared in the methods that have both. The methods disagree on it if two put it in opposite orders, each by more than any stated margin, and it's otherwise too close to tell if one is within that margin. Signs are counted likewise. A percentage is null where the mean size is within the margin. Agreement between methods doesn't show that they're right.", "quantities": [{"quantity": "the threshold at 0 K of dissociative attachment, with the electron on what is lost, in eV", "methods_and_checks": ["A threshold is the least energy that an electron has to bring for the parts at rest, with no barrier or resonance calculated, and a negative one means that the step gives out energy. Single points in PySCF, in a triple-zeta basis with diffuse functions (quadruple zeta for CCSD(T)), on ωB97X-D3(BJ) structures, with a shared spin–orbit shift and, unless the value is vertical, zero-point energy. A member may never have been made. Each ion has the lowest form that any start reached. Other isomers weren't searched for, and may lie lower. Thresholds of attachment aren't checked against measurements."], "members": [{"member": "e⁻ + CoCp(chd) → Co(chd) + Cp⁻", "note": "The methods disagree on the spin of Co(chd): the doublet is lower in B2GP-PLYP-D3(BJ), by up to 0.10 eV. The relaxed Co(chd) is taken as the quartet in every method. The double hybrid lies 1.26 eV outside the other functionals' range for this value. Either side may be wrong, as where one determinant describes a species badly. Its own record has more doubts.", "ωB97M-V": 2.41, "PBE0-D3(BJ)": 2.27, "r²SCAN-D4": 2.83, "B2GP-PLYP-D3(BJ)": 4.09}, {"member": "e⁻ + RhCp(chd) → Rh(chd) + Cp⁻", "ωB97M-V": 2.63, "PBE0-D3(BJ)": 2.73, "r²SCAN-D4": 2.83, "B2GP-PLYP-D3(BJ)": 3.13}, {"member": "e⁻ + IrCp(chd) → Ir(chd) + Cp⁻", "ωB97M-V": 3.79, "PBE0-D3(BJ)": 3.72, "r²SCAN-D4": 3.52, "B2GP-PLYP-D3(BJ)": 3.87}], "agreement": {"margin": 0.05, "all methods": {"on_each_member's_sign": {"agree": 3, "disagree": 0}, "on_each_pair's_order": {"agree": 1, "disagree": 2}}, "PBE0-D3(BJ) against ωB97M-V": {"on_each_member's_sign": {"agree": 3, "disagree": 0}, "on_each_pair's_order": {"agree": 3, "disagree": 0}, "mean_difference": -0.0367, "mean_absolute_difference_as_percent_of_the_mean_size": 3.5, "mean_absolute_difference_in_changes_between_members_as_percent_of_their_mean_size": 17.4}, "r²SCAN-D4 against ωB97M-V": {"on_each_member's_sign": {"agree": 3, "disagree": 0}, "on_each_pair's_order": {"agree": 2, "disagree": 0, "too_close_to_tell": 1}, "mean_difference": 0.117, "mean_absolute_difference_as_percent_of_the_mean_size": 10.1, "mean_absolute_difference_in_changes_between_members_as_percent_of_their_mean_size": 50.0}, "B2GP-PLYP-D3(BJ) against ωB97M-V": {"on_each_member's_sign": {"agree": 3, "disagree": 0}, "on_each_pair's_order": {"agree": 1, "disagree": 2}, "mean_difference": 0.753, "mean_absolute_difference_as_percent_of_the_mean_size": 25.6, "mean_absolute_difference_in_changes_between_members_as_percent_of_their_mean_size": 115.9}}}, {"quantity": "the threshold at 0 K of dissociative ionisation, in eV", "methods_and_checks": ["A threshold is the least energy that an electron has to bring for the parts at rest, with no barrier or resonance calculated, and a negative one means that the step gives out energy. Single points in PySCF, in a triple-zeta basis with diffuse functions (quadruple zeta for CCSD(T)), on ωB97X-D3(BJ) structures, with a shared spin–orbit shift and, unless the value is vertical, zero-point energy. A member may never have been made. Each ion has the lowest form that any start reached. Other isomers weren't searched for, and may lie lower. The check that follows covers only the members that are marked as within it. On 16 measured thresholds of dissociative ionisation (of halomethanes, three hydrides and three carbonyls), ωB97M-V is off by a mean of 0.25 eV (2.1%), which passes the limit of 3% that was set beforehand, as do its trends."], "members": [{"member": "e⁻ + CoCp(chd) → Co(chd)⁺ + Cp + 2 e⁻", "ωB97M-V": 9.72, "PBE0-D3(BJ)": 9.81, "r²SCAN-D4": 10.54, "B2GP-PLYP-D3(BJ)": 11.08}, {"member": "e⁻ + RhCp(chd) → Rh(chd)⁺ + Cp + 2 e⁻", "ωB97M-V": 10.23, "PBE0-D3(BJ)": 10.22, "r²SCAN-D4": 10.25, "B2GP-PLYP-D3(BJ)": 10.56}, {"member": "e⁻ + IrCp(chd) → Ir(chd)⁺ + Cp + 2 e⁻", "ωB97M-V": 11.54, "PBE0-D3(BJ)": 11.47, "r²SCAN-D4": 11.38, "B2GP-PLYP-D3(BJ)": 11.68}], "agreement": {"margin": 0.05, "all methods": {"on_each_member's_sign": {"agree": 3, "disagree": 0}, "on_each_pair's_order": {"agree": 2, "disagree": 1}}, "PBE0-D3(BJ) against ωB97M-V": {"on_each_member's_sign": {"agree": 3, "disagree": 0}, "on_each_pair's_order": {"agree": 3, "disagree": 0}, "mean_difference": 0.00333, "mean_absolute_difference_as_percent_of_the_mean_size": 0.5, "mean_absolute_difference_in_changes_between_members_as_percent_of_their_mean_size": 8.8}, "r²SCAN-D4 against ωB97M-V": {"on_each_member's_sign": {"agree": 3, "disagree": 0}, "on_each_pair's_order": {"agree": 2, "disagree": 1}, "mean_difference": 0.227, "mean_absolute_difference_as_percent_of_the_mean_size": 3.2, "mean_absolute_difference_in_changes_between_members_as_percent_of_their_mean_size": 53.8}, "B2GP-PLYP-D3(BJ) against ωB97M-V": {"on_each_member's_sign": {"agree": 3, "disagree": 0}, "on_each_pair's_order": {"agree": 2, "disagree": 1}, "mean_difference": 0.61, "mean_absolute_difference_as_percent_of_the_mean_size": 5.8, "mean_absolute_difference_in_changes_between_members_as_percent_of_their_mean_size": 67.0}}}, {"quantity": "the threshold at 0 K of dissociative attachment, with the electron on what remains, in eV", "methods_and_checks": ["A threshold is the least energy that an electron has to bring for the parts at rest, with no barrier or resonance calculated, and a negative one means that the step gives out energy. Single points in PySCF, in a triple-zeta basis with diffuse functions (quadruple zeta for CCSD(T)), on ωB97X-D3(BJ) structures, with a shared spin–orbit shift and, unless the value is vertical, zero-point energy. A member may never have been made. Each ion has the lowest form that any start reached. Other isomers weren't searched for, and may lie lower. Thresholds of attachment aren't checked against measurements."], "members": [{"member": "e⁻ + CoCp(chd) → Co(chd)⁻ + Cp", "note": "The methods disagree on the spin of Co(chd)⁻: the triplet is lower in ωB97M-V, by up to 0.06 eV. The relaxed Co(chd)⁻ is taken as the quintet in every method. The double hybrid lies 1.27 eV outside the other functionals' range for this value. Either side may be wrong, as where one determinant describes a species badly.", "ωB97M-V": 3.7, "PBE0-D3(BJ)": 3.49, "r²SCAN-D4": 4.01, "B2GP-PLYP-D3(BJ)": 5.28}, {"member": "e⁻ + RhCp(chd) → Rh(chd)⁻ + Cp", "note": "In the reference determinant of B2GP-PLYP-D3(BJ), Rh(chd)⁻ is a mixture of spins (⟨S²⟩ is 2.18, against 2.00 for a pure triplet), which makes B2GP-PLYP-D3(BJ) less sure.", "ωB97M-V": 4.12, "PBE0-D3(BJ)": 4.0, "r²SCAN-D4": 3.9, "B2GP-PLYP-D3(BJ)": 4.63}, {"member": "e⁻ + IrCp(chd) → Ir(chd)⁻ + Cp", "ωB97M-V": 4.88, "PBE0-D3(BJ)": 4.77, "r²SCAN-D4": 4.48, "B2GP-PLYP-D3(BJ)": 5.06}], "agreement": {"margin": 0.05, "all methods": {"on_each_member's_sign": {"agree": 3, "disagree": 0}, "on_each_pair's_order": {"agree": 1, "disagree": 2}}, "PBE0-D3(BJ) against ωB97M-V": {"on_each_member's_sign": {"agree": 3, "disagree": 0}, "on_each_pair's_order": {"agree": 3, "disagree": 0}, "mean_difference": -0.147, "mean_absolute_difference_as_percent_of_the_mean_size": 3.5, "mean_absolute_difference_in_changes_between_members_as_percent_of_their_mean_size": 8.5}, "r²SCAN-D4 against ωB97M-V": {"on_each_member's_sign": {"agree": 3, "disagree": 0}, "on_each_pair's_order": {"agree": 2, "disagree": 1}, "mean_difference": -0.103, "mean_absolute_difference_as_percent_of_the_mean_size": 7.3, "mean_absolute_difference_in_changes_between_members_as_percent_of_their_mean_size": 60.2}, "B2GP-PLYP-D3(BJ) against ωB97M-V": {"on_each_member's_sign": {"agree": 3, "disagree": 0}, "on_each_pair's_order": {"agree": 1, "disagree": 2}, "mean_difference": 0.757, "mean_absolute_difference_as_percent_of_the_mean_size": 17.9, "mean_absolute_difference_in_changes_between_members_as_percent_of_their_mean_size": 118.6}}}]}